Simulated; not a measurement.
{"formula": "Sc3Ni2Ge4", "space_group": "C2/m", "property": "orbital make-up of the electronic states", "method": {"name": "r²SCAN, with Löwdin's projections of the states", "program": "our DFT code", "known_error": "In our tests on 61 crystals, our DFT code and VASP agreed within 0.05 eV on a centre and 1 point on a share nine times in ten, but another choice of orbitals often changes a share by 10 to 60% of itself, and typically moves a centre by 0.1 eV, or by 0.3 for an early metal's d and 0.7 for a metal's p."}, "notes": ["Our DFT code projects the states on free atoms' orbitals, made orthogonal by Löwdin's method, and our own script averages over energy, so counts and shares are approximate.", "A shell's centre is the mean energy of the middle 80% of its filled states, over all its element's atoms, and its marks are the means around their 10% and 90% points. Its count includes its share of the bonds, so a formally empty shell has one too.", "Energies are from the Fermi level, and states are counted down to −12 eV, or −17 for Sc 3d, Ge 4s and Ge 4p. A shell may have gaps between its marks, so its centre is a mean and needn't be a level. Weight in a distant band can pull a mark far out, and the centre too.", "Densities of states are of both spins, and are converged to about 5%, except beside narrow peaks and in dips. Those at the Fermi level are averaged over about 0.1 eV, so beside a steep edge they take in its tail.", "The rest of the states lies in shells that aren't named, such as most elements' outer s, or in no orbital, as between the atoms. Most metals' empty p shells aren't projected on, so their neighbours' counts and shares take in part of that weight.", "The d shell of Sc is wide enough to take in part of the neighbours' states, so its weight in the filled states and at the Fermi level can be too high."], "values": {"filled_shells": {"Sc 3d": {"electrons_per_atom": 1.9, "centre_eV": -2.17, "lower_mark_eV": -6.8, "upper_mark_eV": -0.3}, "Ni 3d": {"electrons_per_atom": 8.9, "centre_eV": -2.23, "lower_mark_eV": -3.6, "upper_mark_eV": -0.9}, "Ge 4s": {"electrons_per_atom": 1.4, "centre_eV": -9.17, "lower_mark_eV": -11.2, "upper_mark_eV": -4.7}, "Ge 4p": {"electrons_per_atom": 3.1, "centre_eV": -3.39, "lower_mark_eV": -6.7, "upper_mark_eV": -1.0}}, "states_at_the_fermi_level_per_eV_per_atom": 0.37, "mean_states_per_eV_per_atom_in_ranges_from_the_fermi_level": {"−1.5 to 0 eV": 0.64, "−0.3 to 0 eV": 0.47, "0 to 0.3 eV": 0.4, "0 to 1.5 eV": 0.43}, "shares_at_the_fermi_level_percent": {"Sc 3d": 45, "Ni 3d": 28, "Ge 4p": 21, "Ge 4s": 2, "the rest": 5}, "states_at_the_fermi_level_per_eV_per_atom_of_its_element": {"Sc 3d": 0.5, "Ni 3d": 0.46, "Ge 4s": 0.015, "Ge 4p": 0.18}}, "structure": {"cell": {"a": 10.229, "b": 3.968, "c": 7.672, "beta": 107.5}, "sites": [["Sc", "2a", 0, 0, 0], ["Sc", "4i", 0.3738, 0, 0.3088], ["Ni", "4i", 0.3038, 0, 0.6243], ["Ge", "4i", 0.081, 0, 0.3935], ["Ge", "4i", 0.2953, 0, 0.9261]], "relaxed_in": "r²SCAN", "starting_structure": "a calculated one from the Alexandria database"}, "ground_state": {"method": "r²SCAN", "program": "our DFT code", "energy_above_hull_meV_per_atom": 0, "magnetic_order": "none"}, "notes_on_the_results": {"notes": ["Within 1.5 eV of the Fermi level the density of states, per eV and atom and averaged over about 0.1 eV, is highest (0.99) at the lower end of that range. Within 1.5 eV of the Fermi level it is lowest (0.34) at +0.55 eV."]}, "run_times": {"this_property": ["Our DFT code, r²SCAN single point with density of states (9 atoms, 500 k-points, 2,916-point k-mesh for the density of states): 48 s on 16 vCPUs (AMD EPYC)."]}}